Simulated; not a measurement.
{"formula": "Na3Bi2SbS6", "space_group": "C2/m", "property": "electric field gradients and quadrupole couplings", "method": {"name": "r²SCAN", "program": "dft", "known_error": "In our tests on 74 crystals, 83 quadrupole couplings of various elements lay typically 10% from the measured ones, and within 25% four times in five, though small ones can be far off."}, "notes": ["The gradients are for atoms at rest. Vzz is the tensor's principal value of largest size. A coupling is the size of eQVzz/h, for the isotope's tabulated quadrupole moment Q (Stone, IAEA, INDC(NDS)-0833, 2021, and for Bi arXiv:2503.19488). A site's number counts its element's sites in the structure's order. The gradients are calculated with harder PAW data than usual, which can change the gradients at elements other than Bi by about a tenth.", "Spin–orbit coupling is left out, which can move the gradients at and beside Bi and Sb. In our tests it moved some heavy elements' by next to nothing, and Bi's in Bi₂Se₃ by over half.", "The remaining notes are on the crystal's structure and ground state.", "Without spin–orbit coupling, the gap in r²SCAN of a compound of Pb, Bi or Po can be far wider than the real one, as it is in PbTe and Bi₂Te₃.", "With spin–orbit coupling a gap in r²SCAN is usually too narrow, so it needn't be nearer the real one than the gap without."], "caution": "Some of these results are doubtful; see the notes after them.", "values": {"sites": {"Na1": {"Vzz_1e21_V_per_m2": -0.23, "asymmetry": 0.76, "isotope": "23Na", "quadrupole_coupling_size_MHz": 0.568, "highest_NQR_line_MHz": 0.31}, "Na2": {"Vzz_1e21_V_per_m2": -0.152, "asymmetry": 0.9, "isotope": "23Na", "quadrupole_coupling_size_MHz": 0.382, "highest_NQR_line_MHz": 0.215}, "Bi": {"Vzz_1e21_V_per_m2": 3.56, "asymmetry": 0.07, "Vzz_axis": "at 55° to its shortest bond (to S)", "isotope": "209Bi", "quadrupole_coupling_size_MHz": 36.3, "highest_NQR_line_MHz": 6.04}, "Sb": {"Vzz_1e21_V_per_m2": 1.49, "asymmetry": 0.48, "isotope": "121Sb", "quadrupole_coupling_size_MHz": 19.6, "highest_NQR_line_MHz": 5.64}, "S1": {"Vzz_1e21_V_per_m2": 1.03, "asymmetry": 0.15, "isotope": "33S", "quadrupole_coupling_size_MHz": 1.73, "highest_NQR_line_MHz": 0.867}, "S2": {"Vzz_1e21_V_per_m2": -0.3, "asymmetry": 0.8, "isotope": "33S", "quadrupole_coupling_size_MHz": 0.504, "highest_NQR_line_MHz": 0.278}, "S3": {"Vzz_1e21_V_per_m2": -0.84, "asymmetry": 0.94, "isotope": "33S", "quadrupole_coupling_size_MHz": 1.4, "highest_NQR_line_MHz": 0.798}}}, "structure": {"cell": {"a": 17.78, "b": 4.017, "c": 8.183, "beta": 104.77}, "sites": [["Na", "2a", 0, 0, 0], ["Na", "4i", 0.3332, 0, 0.6672], ["Bi", "4i", 0.3344, 0, 0.1686], ["Sb", "2c", 0, 0, 0.5], ["S", "4i", 0.1616, 0, 0.5858], ["S", "4i", 0.1683, 0, 0.0771], ["S", "4i", 0.498, 0, 0.2628]], "relaxed_in": "r²SCAN", "starting_structure": "a calculated one from the Alexandria database"}, "ground_state": {"method": "r²SCAN", "program": "dft", "energy_above_hull_meV_per_atom": 22, "magnetic_order": "none"}, "notes_on_the_results": {"notes": ["By Löwdin's projections, Bi's p orbital along the axis of Vzz holds 0.70 electrons, and the two across it 0.71 each on average. These counts move charge from anions to cations, so they compare only between sites with like neighbours, and to about 0.03 electron. In our tests an imbalance of under 0.2 electron followed the gradient poorly.", "Where the asymmetry is near 1, Vzz's sign and axis say little."]}, "run_times": {"this_property": ["r²SCAN single point with electric field gradients (12 atoms, 135 k-points, 800 eV cutoff): 73 s on 4 vCPUs (Intel Xeon).", "r²SCAN single point (12 atoms, 135 k-points): 28 s on 4 vCPUs (Intel Xeon).", "Together these used 6.7 vCPU-minutes."]}}